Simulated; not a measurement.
{"formula": "Pd4SnSb3", "space_group": "Imm2", "property": "electric field gradients and quadrupole couplings", "method": {"name": "r²SCAN", "program": "our DFT code", "known_error": "In our tests on 74 crystals, 83 quadrupole couplings of various elements lay typically 10% from the measured ones, and within 25% four times in five, though small ones can be far off."}, "notes": ["The gradients are for atoms at rest. Vzz is the tensor's principal value of largest size. A coupling is the size of eQVzz/h, for the isotope's tabulated quadrupole moment Q (Stone, IAEA, INDC(NDS)-0833, 2021). A site's number counts its element's sites in the structure's order.", "Spin–orbit coupling is left out, which can move the gradients at and beside Sn and Sb. In our tests it moved some heavy elements' by next to nothing, and Bi's in Bi₂Se₃ by over half."], "caution": "Some of these results are doubtful; see the notes after them.", "structure": {"cell": {"a": 4.094, "b": 11.307, "c": 7.063}, "sites": [["Pd", "4d", 0, 0.1246, 0], ["Pd", "4d", 0, 0.375, 0.0054], ["Sn", "2a", 0, 0, 0.3372], ["Sb", "2b", 0, 0.5, 0.3359], ["Sb", "4d", 0, 0.2548, 0.669]], "relaxed_in": "r²SCAN", "starting_structure": "a calculated one, made by putting other elements into a structure from the Materials Project or the Crystallography Open Database and relaxing it with the learned potential PET-OMat"}, "values": {"sites": {"Pd1": {"Vzz_1e21_V_per_m2": -5.06, "asymmetry": 0.28, "isotope": "105Pd", "quadrupole_coupling_size_MHz": 80.8, "highest_NQR_line_MHz": 23.9}, "Pd2": {"Vzz_1e21_V_per_m2": -5.52, "asymmetry": 0.13, "isotope": "105Pd", "quadrupole_coupling_size_MHz": 88.1, "highest_NQR_line_MHz": 26.3}, "Sn": {"Vzz_1e21_V_per_m2": 6.79, "asymmetry": 0.04}, "Sb1": {"Vzz_1e21_V_per_m2": 6.22, "asymmetry": 0.42, "Vzz_axis": "along b", "isotope": "121Sb", "quadrupole_coupling_size_MHz": 81.6, "highest_NQR_line_MHz": 23.7}, "Sb2": {"Vzz_1e21_V_per_m2": 3.72, "asymmetry": 0.02, "Vzz_axis": "at 51° to its shortest bond (to Pd)", "isotope": "121Sb", "quadrupole_coupling_size_MHz": 48.8, "highest_NQR_line_MHz": 14.7}}}, "ground_state": {"method": "r²SCAN", "program": "our DFT code", "energy_above_hull_meV_per_atom": 0, "magnetic_order": "none"}, "notes_on_the_results": {"notes": ["At Sb2, a coarser mesh of k-points changes the gradient by 6%.", "By Löwdin's projections, Sb1's p orbital along the axis of Vzz holds 1.08 electrons, and the two across it 1.11 each on average; Sb2's p orbital along the axis of Vzz holds 1.08 electrons, and the two across it 1.11 each on average. These counts move charge from anions to cations, so they compare only between sites with like neighbours, and to about 0.03 electron. In our tests an imbalance of under 0.2 electron followed the gradient poorly.", "The gradient at Pd1 and Pd2 is what is left of large parts that cancel. In our repeats of gradients over 0.3 × 10²¹ V/m² that passed our other checks, our DFT code's and VASP's sizes differed by over a quarter at 3 of 36 sites of Pd and 12 of 55 of Pt.", "At Pd1, Pd2 and Sn, a coarser mesh of k-points may change the gradient by up to a quarter, or by 0.04 × 10²¹ V/m² where it is small."]}, "run_times": {"this_property": ["Our DFT code, r²SCAN single point with electric field gradients, 2 runs (8 atoms): 18 s (1,296 k-points) and 24 s (2,400 k-points) on 16 vCPUs (AMD EPYC).", "Our DFT code, r²SCAN single point (8 atoms, 540 k-points): 45 s on 4 vCPUs (AMD EPYC).", "Together these used 14 vCPU-minutes."]}}